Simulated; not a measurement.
{"formula": "NaVS2", "space_group": "R3m", "property": "a calculation that gave no result", "of": {"calculation": "the phonons' Boltzmann equation", "settings": {"functional": "r2SCAN", "temperature": 300, "grain": 100}}, "method": {"name": "the phonons' Boltzmann equation, for the crystal as relaxed in r²SCAN", "program": "dft"}, "notes": ["The remaining notes are on the crystal's structure and ground state.", "A real form can lie above another if it is made at high pressure or temperature. DFT can also misrank two forms, as r²SCAN puts rutile above anatase, and hcp Co above bcc.", "r²SCAN can choose the wrong magnetic order, or give one to a crystal that really has none."], "caution": "Some of these results are doubtful; see the notes after them.", "structure": {"cell": {"a": 3.543, "c": 20.115}, "sites": [["Na", "3a", 0, 0, 0], ["V", "3a", 0, 0, 0.1681], ["S", "3a", 0, 0, 0.5693], ["S", "3a", 0, 0, 0.7665]], "relaxed_in": "r²SCAN", "starting_structure": "a calculated one from the Materials Project"}, "ground_state": {"method": "r²SCAN", "program": "dft", "energy_above_hull_meV_per_atom": 20, "magnetic_order": "antiferromagnetic", "kind_of_order_is_decided_in_this_method": false}, "notes_on_the_results": {"notes": ["The conductivity isn't settled, since the fitted force constants miss the cubic forces by 51.6%, where the limit is 25%. That is a failure of the fit, which in a magnet or a metal can come of the electrons changing their state as the atoms move.", "The remaining notes are on the crystal's structure and ground state.", "The crystal lies 20 meV per atom above another structure of this formula, one from the Materials Project in space group R-3m.", "The magnetic order is undecided, since the lowest states are too close to rank with confidence.", "In its magnetic order, a distortion strains the crystal by up to 1.0% and shifts atoms by up to 0.03 Å, which is averaged out in the structure that is given.", "Calculated moments can open a gap as narrow as this crystal's in one that is really a metal, as r²SCAN's do in TaSe₂, though a real gap may also be wider."]}, "run_times": {"this_calculation": ["Drawing of randomly displaced supercells: 1 s on 4 vCPUs (Intel Xeon).", "r²SCAN single point, 58 runs (spin-polarised): from 73 s (48 atoms, 18 k-points) to 13 min (80 atoms, 18 k-points) on 16 vCPUs, summing to 4.2 h.", "phono3py, harmonic phonons, after a fit of force constants to given forces (4 atoms, 3,969 q-points): 10 s on 16 vCPUs (Intel Xeon).", "Together these used 67 vCPU-hours."]}}